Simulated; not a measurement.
{"material": "amorphous SiO₂/largely crystalline HfO₂ with an oxide layer of 50% Ce and 50% Yb, at 3.6×10¹⁴ cations/cm²", "family": "thinner and thicker dipole layers between amorphous silica and largely crystalline hafnia", "design": {"dopant": "Ce", "codopant": "Yb", "share": 50, "cations": 4}, "added_cations_1e14_per_cm2": {"Ce": 1.81, "Yb": 1.81}, "method": "Learned potentials made this structure. NEP89 quenched the two films, and PET-MAD relaxed them, and then, with every mass set to 25 u, melted the middle of the stack at 5000 K, held it at 3200 K for 4.5 ps, cooled it to 1400 K in 9 ps and then to 100 K, and relaxed it. r²SCAN in VASP at 420 eV (PAW, Γ point, dipole correction) then relaxed it for up to 12 steps, towards 0.12 eV/Å. Atoms tagged 0 stayed where the potentials put them, and those tagged 2 moved as one body. A threshold shift is the vacuum step of a blank, which is the same stack with a layer of HfO₂, less this stack's. The learned potential is poor for open 4f shells, so it melted Lu in place of Yb, and only the DFT relaxation tells the two apart. There Yb is trivalent, with its 4f electrons held in the core, so their levels are left out of the gap. Our DFT code has no PAW file of Eu, Gd or Yb with 4f in the core, so VASP calculated these cells. The undoped ones are our DFT code's. The blank's layer has as many cations as this one. What HSE06 adds to the blank is taken from a blank with eight. No cell was tested for whether bonds still join the silica to the hafnia.", "check_against_measurements": "At this dose the method failed its check. With La, Al and Y, mean shifts from the blank were 0.165 V off, where predicting no shift gives 0.166, though the three came out in the measured order. From the stack with no layer, which wasn't the check's zero, they were 0.05 V off. The measured values were interpolated or scaled from other doses, and the other elements and quantities are unchecked at this one. No measured shift was compared for Ce. No measured shift was compared for Yb.", "limits": "There is no silicon channel, gate metal or fixed charge, and the layer was put at the interface by hand. The potentials have no explicit long-range electrostatics. PET-MAD's energies favour large dipoles more than r²SCAN's do, so it probably exaggerates differences between layers. The slab's free faces can set its gap. The melt's height is fixed by an assumed volume for each oxide, which the added thickness mostly repeats.", "note": "This is one small glass. Its step scatters from glass to glass by 0.6 to 1.2 V, depending on the layer, so only the mean of many is a prediction. A state's shares are of its weight inside VASP's PAW spheres, and another division would give other shares.", "zero_of_the_shifts": "The blank only adds HfO₂ to HfO₂, which should shift nothing, yet its vacuum step lies 0.21 ± 0.05 V from that of the stack with no layer, for an unknown cause. So the zero of these shifts is unsure by about that much, and those from the blank were mostly more negative than the measured ones.", "threshold_shift_of_all_cells_V": {"mean": -0.228, "standard_error": 0.074, "cells": 122, "mean_from_the_stack_with_no_layer": -0.015}, "r2SCAN": {"vacuum_step_hafnia_less_silica_eV": -1.118, "slab_gap_eV": 1.458, "highest_filled_state_shares": {"Si": 0.0, "O": 0.94, "Hf": 0.06, "Yb": 0.0, "Ce": 0.0}, "lowest_empty_state_shares": {"Si": 0.0, "O": 0.01, "Hf": 0.0, "Yb": 0.0, "Ce": 0.99}, "threshold_shift_V": -1.046, "largest_force_left_eV_per_angstrom": 0.242, "dopants": {"Ce": {"effective_coordination_number": 4.35, "oxygen_bond_angstrom": 2.193, "share_of_its_oxygens_on_Si": 0.0, "share_of_its_oxygens_on_Hf": 1.0}, "Yb": {"effective_coordination_number": 5.42, "oxygen_bond_angstrom": 2.203, "share_of_its_oxygens_on_Si": 0.67, "share_of_its_oxygens_on_Hf": 0.44}}, "Si_O_Si_bridges": 44, "oxygens_on_one_Si": 8, "O_O_bonds": 0}, "structure_from_the_learned_potentials": {"cell_angstrom": [10.5, 10.5, 28.0], "elements": "Si Si O O Si O Si O O O O O Si O O O Si O O O O Si O O Si O O O O O Si O O O O O O Si O O Si O O O Si O O O O O O Si O Si O O O Si O Si Si O Si Si Si Si Si O Si O Si O O O O Hf O Hf O O Hf O O Hf Hf Hf O Hf Hf O Hf O O O O O O O O Hf Hf O O O Hf Hf O Hf O O O O O Hf O O Hf Hf O O O Hf O O O O O Hf O O O Hf Hf O O O O Hf Hf Hf O O O O O Yb Yb O O Ce O Ce O O O", "tags": "11101100101010010100111100111001100011101110011100100000011110100000011022212222111112112111122221212221221222112112221111211121112221221121212111111111111", "positions_angstrom": [[6.72, 6.358, 12.804], [1.064, 4.457, 11.777], [7.498, 6.14, 11.401], [8.092, 8.083, 7.865], [0.262, 2.887, 9.227], [8.008, 6.411, 13.897], [3.524, 4.917, 7.89], [3.116, 3.634, 6.946], [1.747, 8.807, 9.882], [4.098, 6.416, 5.398], [4.384, 3.284, 11.578], [0.769, 2.7, 5.969], [0.372, 8.509, 10.72], [2.774, 8.664, 6.368], [2.64, 6.227, 7.531], [7.499, 1.508, 9.932], [5.498, 5.743, 6.03], [0.662, 4.158, 10.198], [1.29, 6.825, 5.442], [4.812, 10.078, 5.962], [4.28, 9.013, 10.855], [5.437, 3.43, 12.881], [1.757, 3.242, 12.585], [2.791, 0.631, 10.709], [6.309, 0.128, 6.156], [5.06, 5.32, 7.537], [4.518, 10.069, 13.369], [6.062, 4.497, 10.035], [3.524, 4.406, 9.414], [6.863, 2.955, 7.6], [2.055, 2.389, 6.925], [5.116, 2.18, 9.253], [2.077, 5.729, 11.883], [10.346, 6.828, 7.784], [1.585, 2.335, 8.484], [8.13, 5.674, 8.878], [0.801, 0.895, 12.775], [7.902, 2.317, 11.278], [6.744, 2.619, 12.356], [6.619, 6.899, 5.974], [10.266, 0.804, 11.572], [9.73, 7.546, 10.063], [3.311, 7.781, 12.978], [3.594, 10.123, 8.397], [2.75, 7.057, 6.137], [8.838, 1.363, 12.201], [8.445, 3.754, 10.741], [5.863, 7.722, 12.629], [6.418, 1.572, 5.397], [9.166, 7.465, 5.543], [10.031, 9.846, 10.981], [3.431, 10.082, 6.791], [10.021, 4.987, 6.032], [7.791, 7.989, 6.257], [2.642, 0.963, 6.427], [6.151, 4.342, 5.423], [6.517, 0.387, 7.742], [1.904, 7.017, 12.857], [6.118, 6.152, 18.017], [3.106, 9.78, 9.942], [4.757, 3.558, 10.017], [9.66, 3.036, 7.952], [7.559, 5.025, 10.246], [9.029, 7.041, 8.704], [10.364, 6.546, 6.173], [6.956, 3.012, 5.966], [6.589, 1.735, 8.627], [8.534, 3.008, 5.57], [9.867, 3.431, 6.378], [10.329, 1.741, 10.252], [4.536, 8.695, 12.453], [7.341, 9.453, 5.704], [5.885, 7.35, 22.597], [8.278, 9.099, 20.589], [3.078, 0.349, 22.544], [2.995, 2.207, 18.449], [5.556, 2.1, 20.786], [9.694, 0.346, 21.075], [5.885, 0.35, 22.597], [3.028, 9.1, 20.587], [9.888, 8.627, 18.064], [0.529, 4.294, 15.547], [4.116, 3.907, 18.895], [9.446, 4.922, 14.462], [3.884, 5.833, 18.271], [7.029, 9.099, 22.174], [2.836, 9.402, 16.109], [10.267, 1.622, 17.858], [4.443, 7.349, 21.07], [4.688, 2.528, 13.935], [3.117, 9.535, 18.314], [1.47, 6.75, 14.397], [3.983, 6.899, 16.522], [5.556, 5.599, 20.785], [3.027, 2.1, 20.588], [0.636, 0.346, 22.6], [3.027, 5.602, 20.588], [0.754, 7.929, 12.178], [8.326, 3.85, 22.549], [2.003, 7.607, 16.143], [1.781, 5.596, 22.175], [5.885, 3.85, 22.598], [0.306, 9.098, 20.787], [8.572, 9.637, 14.346], [7.03, 5.598, 22.175], [1.781, 2.097, 22.175], [10.4, 1.148, 15.974], [7.03, 2.098, 22.175], [0.635, 3.847, 22.603], [3.076, 3.849, 22.543], [8.887, 5.431, 16.62], [9.563, 6.896, 18.894], [8.277, 2.1, 20.59], [8.356, 8.002, 15.282], [6.271, 0.989, 15.657], [3.077, 7.35, 22.546], [9.693, 7.347, 21.075], [4.444, 3.85, 21.071], [1.955, 5.909, 17.58], [9.745, 0.015, 18.881], [9.57, 3.909, 18.808], [7.877, 5.262, 18.468], [0.305, 5.597, 20.788], [1.281, 3.122, 17.828], [8.925, 3.098, 14.397], [1.438, 8.405, 18.065], [0.305, 2.098, 20.79], [0.286, 4.866, 17.453], [7.919, 8.511, 17.24], [4.288, 0.598, 19.063], [0.637, 7.347, 22.6], [1.782, 9.096, 22.174], [9.693, 3.847, 21.076], [6.371, 7.862, 15.281], [8.326, 7.35, 22.55], [8.326, 0.348, 22.548], [8.282, 1.603, 17.254], [5.822, 7.968, 17.087], [4.445, 0.351, 21.072], [4.256, 0.434, 15.369], [5.556, 9.1, 20.784], [1.763, 0.614, 18.253], [8.277, 5.601, 20.59], [4.975, 9.755, 17.17], [4.165, 1.912, 16.872], [0.884, 2.312, 14.462], [3.107, 1.534, 12.527], [5.851, 4.998, 13.154], [10.298, 7.931, 16.167], [6.275, 1.686, 17.936], [10.27, 4.87, 12.692], [8.218, 1.11, 14.948], [2.62, 1.259, 14.664], [6.84, 3.608, 18.355], [4.218, 7.678, 18.949]]}, "structure_after_r2SCAN": {"cell_angstrom": [10.5, 10.5, 28.0], "elements": "Si Si O O Si O Si O O O O O Si O O O Si O O O O Si O O Si O O O O O Si O O O O O O Si O O Si O O O Si O O O O O O Si O Si O O O Si O Si Si O Si Si Si Si Si O Si O Si O O O O Hf O Hf O O Hf O O Hf Hf Hf O Hf Hf O Hf O O O O O O O O Hf Hf O O O Hf Hf O Hf O O O O O Hf O O Hf Hf O O O Hf O O O O O Hf O O O Hf Hf O O O O Hf Hf Hf O O O O O Yb Yb O O Ce O Ce O O O", "tags": "11101100101010010100111100111001100011101110011100100000011110100000011022212222111112112111122221212221221222112112221111211121112221221121212111111111111", "positions_angstrom": [[6.489, 6.439, 12.673], [0.875, 4.524, 11.711], [7.31, 6.223, 11.297], [8.092, 8.083, 7.865], [0.247, 2.889, 9.2], [7.742, 6.58, 13.781], [3.524, 4.917, 7.89], [3.116, 3.634, 6.946], [1.508, 9.022, 9.705], [4.098, 6.416, 5.398], [4.261, 3.26, 11.528], [0.769, 2.7, 5.969], [0.232, 8.636, 10.641], [2.774, 8.664, 6.368], [2.64, 6.227, 7.531], [7.48, 1.54, 9.947], [5.498, 5.743, 6.03], [0.559, 4.204, 10.126], [1.29, 6.825, 5.442], [4.812, 10.078, 5.962], [3.909, 8.944, 10.881], [5.29, 3.463, 12.824], [1.547, 3.302, 12.522], [2.72, 0.733, 10.637], [6.309, 0.128, 6.156], [5.06, 5.32, 7.537], [4.177, 10.093, 13.336], [6.001, 4.446, 9.997], [3.474, 4.399, 9.402], [6.863, 2.955, 7.6], [2.055, 2.389, 6.925], [5.089, 2.149, 9.219], [1.866, 5.814, 11.799], [10.346, 6.828, 7.784], [1.585, 2.335, 8.484], [8.13, 5.674, 8.878], [0.728, 0.863, 12.683], [7.815, 2.389, 11.287], [6.595, 2.599, 12.324], [6.619, 6.899, 5.974], [10.143, 0.827, 11.527], [9.674, 7.544, 10.077], [3.135, 7.7, 13.15], [3.594, 10.123, 8.397], [2.75, 7.057, 6.137], [8.794, 1.498, 12.228], [8.353, 3.823, 10.784], [5.627, 7.786, 12.47], [6.418, 1.572, 5.397], [9.166, 7.465, 5.543], [9.77, 9.893, 10.936], [3.431, 10.082, 6.791], [10.021, 4.987, 6.032], [7.791, 7.989, 6.257], [2.642, 0.963, 6.427], [6.151, 4.342, 5.423], [6.517, 0.387, 7.742], [1.686, 7.067, 12.808], [5.566, 6.148, 17.811], [2.939, 9.856, 9.886], [4.692, 3.516, 9.978], [9.66, 3.036, 7.952], [7.466, 5.057, 10.207], [9.029, 7.041, 8.704], [10.364, 6.546, 6.173], [6.956, 3.012, 5.966], [6.589, 1.735, 8.627], [8.534, 3.008, 5.57], [9.867, 3.431, 6.378], [10.282, 1.762, 10.225], [4.24, 8.686, 12.462], [7.341, 9.453, 5.704], [5.189, 7.332, 22.381], [7.581, 9.081, 20.374], [2.381, 0.332, 22.328], [2.452, 2.169, 18.262], [4.86, 2.082, 20.57], [8.998, 0.328, 20.859], [5.188, 0.333, 22.381], [2.332, 9.083, 20.371], [9.298, 8.632, 17.878], [0.148, 4.31, 15.465], [3.486, 3.893, 18.713], [9.196, 5.114, 14.34], [3.332, 5.811, 18.055], [6.333, 9.081, 21.958], [2.296, 9.392, 15.934], [9.75, 1.627, 17.647], [3.747, 7.332, 20.854], [4.586, 2.582, 13.922], [2.516, 9.487, 18.152], [0.973, 6.732, 14.24], [3.435, 6.896, 16.327], [4.86, 5.581, 20.569], [2.331, 2.083, 20.372], [-0.061, 0.329, 22.384], [2.331, 5.585, 20.372], [0.755, 8.16, 12.082], [7.629, 3.833, 22.333], [1.455, 7.615, 15.98], [1.085, 5.579, 21.959], [5.188, 3.833, 22.383], [-0.39, 9.081, 20.571], [8.021, 9.902, 14.211], [6.334, 5.581, 21.959], [1.084, 2.08, 21.959], [9.87, 1.261, 15.729], [6.334, 2.081, 21.959], [-0.061, 3.83, 22.387], [2.38, 3.832, 22.327], [8.446, 5.408, 16.488], [8.927, 6.917, 18.708], [7.581, 2.083, 20.375], [7.818, 8.232, 15.088], [5.833, 0.836, 15.702], [2.381, 7.332, 22.33], [8.997, 7.33, 20.859], [3.748, 3.833, 20.855], [1.403, 5.95, 17.411], [9.109, 0.038, 18.64], [8.977, 3.923, 18.666], [7.334, 5.264, 18.246], [-0.391, 5.58, 20.572], [0.728, 3.111, 17.734], [8.444, 3.371, 14.247], [0.827, 8.418, 17.852], [-0.392, 2.08, 20.574], [-0.23, 4.852, 17.358], [7.355, 8.587, 17.052], [3.645, 0.551, 18.88], [-0.059, 7.33, 22.384], [1.086, 9.079, 21.958], [8.997, 3.83, 20.86], [5.857, 7.883, 15.075], [7.63, 7.332, 22.334], [7.63, 0.33, 22.332], [7.804, 1.833, 17.021], [5.268, 7.921, 16.866], [3.748, 0.333, 20.856], [3.831, 0.366, 15.338], [4.859, 9.083, 20.568], [1.192, 0.602, 17.993], [7.581, 5.584, 20.374], [4.39, 9.669, 17.057], [3.78, 1.899, 16.794], [0.548, 2.358, 14.314], [2.915, 1.598, 12.483], [5.678, 5.044, 13.022], [9.709, 7.947, 15.953], [5.822, 1.655, 17.859], [10.059, 4.925, 12.596], [7.666, 1.4, 14.757], [2.339, 1.423, 14.623], [6.243, 3.626, 18.166], [3.577, 7.634, 18.764]]}, "run_times": ["melt and quench of 2 cells with the learned potential PET-MAD, 64 runs (155 atoms): 1,972 to 4,486 s each on 4 vCPUs (AMD EPYC, Intel Xeon).", "r²SCAN relaxation in VASP, 128 runs (155 atoms): 1,279 to 12,850 s each on 16 vCPUs (AMD EPYC, Intel Xeon).", "HSE06 single point in VASP, 4 runs (155 atoms): 1,274 to 2,523 s each on 16 vCPUs (AMD EPYC, Intel Xeon)."]}